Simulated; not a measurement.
{"series": "added H, on bare Si₀.₅Ge₀.₅(100), with buckled dimers (p(2×2))", "what_changes": "the coverage", "about": "These values are gathered from the members' own records, and the series may have further members that aren't given here. A pair of members is compared in the methods that have both. The methods disagree on it if two put it in opposite orders, each by more than any stated margin, and it's otherwise too close to tell if one is within that margin. Signs are counted likewise. A percentage is null where the mean size is within the margin. Agreement between methods doesn't show that they're right.", "quantities": [{"quantity": "the mean energy of 1/2 H₂(g) → H(surface), in eV", "methods_and_checks": ["r²SCAN+rVV10, on the lowest structures that a search on learned potentials and DFT's relaxations found. A mean or a change counts from the starting surface. RPBE, rev-vdW-DF2 and HSE06 are single points on the r²SCAN+rVV10 structures and lattice, and of those only rev-vdW-DF2 has dispersion. The cell keeps the untreated lattice, so a modified layer can be strained. Energies have no zero-point, thermal or spin–orbit terms, and none is a barrier. Against measurements, r²SCAN+rVV10 overbound atoms on metals by a mean 12% of their bonds (28% for halogens), where RPBE erred by 5%, and its shifts of levels were off by 38%. Both missed our marks. No binding energy was checked on a semiconductor."], "members": [{"member": "1.6 per nm², or 1/4 for each (1×1) cell of the unreconstructed face", "note": "The added atoms lie on the surface, and break none of its back bonds.", "r²SCAN+rVV10": -0.8, "RPBE": -0.54, "rev-vdW-DF2": -0.61, "HSE06": -0.79}, {"member": "3.3 per nm², or 1/2 for each (1×1) cell of the unreconstructed face", "note": "The added atoms lie on the surface, and break none of its back bonds.", "r²SCAN+rVV10": -0.83, "RPBE": -0.58, "rev-vdW-DF2": -0.64, "HSE06": -0.82}, {"member": "4.9 per nm², or 3/4 for each (1×1) cell of the unreconstructed face", "note": "The added atoms lie on the surface, and break none of its back bonds.", "r²SCAN+rVV10": -0.84, "RPBE": -0.59, "rev-vdW-DF2": -0.65, "HSE06": -0.83}, {"member": "6.5 per nm², or 1 for each (1×1) cell of the unreconstructed face", "note": "The added atoms lie on the surface, and break none of its back bonds.", "r²SCAN+rVV10": -0.85, "RPBE": -0.6, "rev-vdW-DF2": -0.67, "HSE06": -0.85}, {"member": "8.2 per nm², or 5/4 for each (1×1) cell of the unreconstructed face", "note": "Back bonds broken in the cell: 1. Added atoms that lie beneath a neighbour: 0. Atoms other than H, N, O, S and halogens that lie over 1.2 Å from the starting places that they best match: 1 Si (up to 1.2 Å).", "r²SCAN+rVV10": -0.7, "RPBE": -0.46, "rev-vdW-DF2": -0.54, "HSE06": -0.68}, {"member": "9.8 per nm², or 3/2 for each (1×1) cell of the unreconstructed face", "note": "Back bonds broken in the cell: 4. Added atoms that lie beneath a neighbour: 0. Atoms other than H, N, O, S and halogens that lie over 1.2 Å from the starting places that they best match: 2 Ge (up to 1.5 Å) and 2 Si (up to 1.8 Å). New bonds among the surface's own atoms: 2 Ge–Si.", "r²SCAN+rVV10": -0.59, "RPBE": -0.38, "rev-vdW-DF2": -0.46, "HSE06": -0.58}, {"member": "13.1 per nm², or 2 for each (1×1) cell of the unreconstructed face", "note": "Back bonds broken in the cell: 4. Added atoms that lie beneath a neighbour: 0. Atoms other than H, N, O, S and halogens that lie over 1.2 Å from the starting places that they best match: 2 Si (up to 4.5 Å; 1 lifted by over 1.5 Å, and at most 2.9).", "r²SCAN+rVV10": -0.44, "RPBE": -0.25, "rev-vdW-DF2": -0.33, "HSE06": -0.43}], "agreement": {"margin": 0.03, "all methods": {"on_each_member's_sign": {"agree": 7, "disagree": 0}, "on_each_pair's_order": {"agree": 17, "disagree": 0, "too_close_to_tell": 4}}, "RPBE against r²SCAN+rVV10": {"on_each_member's_sign": {"agree": 7, "disagree": 0}, "on_each_pair's_order": {"agree": 17, "disagree": 0, "too_close_to_tell": 4}, "mean_difference": 0.236, "mean_absolute_difference_as_percent_of_the_mean_size": 32.7, "mean_absolute_difference_in_changes_between_members_as_percent_of_their_mean_size": 16.1}, "rev-vdW-DF2 against r²SCAN+rVV10": {"on_each_member's_sign": {"agree": 7, "disagree": 0}, "on_each_pair's_order": {"agree": 17, "disagree": 0, "too_close_to_tell": 4}, "mean_difference": 0.164, "mean_absolute_difference_as_percent_of_the_mean_size": 22.8, "mean_absolute_difference_in_changes_between_members_as_percent_of_their_mean_size": 21.0}, "HSE06 against r²SCAN+rVV10": {"on_each_member's_sign": {"agree": 7, "disagree": 0}, "on_each_pair's_order": {"agree": 17, "disagree": 0, "too_close_to_tell": 4}, "mean_difference": 0.01, "mean_absolute_difference_as_percent_of_the_mean_size": 1.4, "mean_absolute_difference_in_changes_between_members_as_percent_of_their_mean_size": 3.2}}}, {"quantity": "the rise of the vacuum level over the slab's inside, in eV", "methods_and_checks": [{"for": ["1.6 per nm², or 1/4 for each (1×1) cell of the unreconstructed face", "3.3 per nm², or 1/2 for each (1×1) cell of the unreconstructed face", "4.9 per nm², or 3/4 for each (1×1) cell of the unreconstructed face", "6.5 per nm², or 1 for each (1×1) cell of the unreconstructed face"], "about": "r²SCAN+rVV10, on the lowest structures that a search on learned potentials and DFT's relaxations found. A mean or a change counts from the starting surface. RPBE, rev-vdW-DF2 and HSE06 are single points on the r²SCAN+rVV10 structures and lattice, and of those only rev-vdW-DF2 has dispersion. The cell keeps the untreated lattice, so a modified layer can be strained. Energies have no zero-point, thermal or spin–orbit terms, and none is a barrier. Against measurements, r²SCAN+rVV10 overbound atoms on metals by a mean 12% of their bonds (28% for halogens), where RPBE erred by 5%, and its shifts of levels were off by 38%. Both missed our marks. No binding energy was checked on a semiconductor."}, {"for": ["8.2 per nm², or 5/4 for each (1×1) cell of the unreconstructed face", "9.8 per nm², or 3/2 for each (1×1) cell of the unreconstructed face", "13.1 per nm², or 2 for each (1×1) cell of the unreconstructed face"], "about": "r²SCAN+rVV10, on the lowest structures that a search on learned potentials and DFT's relaxations found. A mean or a change counts from the starting surface. RPBE, rev-vdW-DF2 and HSE06 are single points on the r²SCAN+rVV10 structures and lattice, and of those only rev-vdW-DF2 has dispersion. The cell keeps the untreated lattice, so a modified layer can be strained. Energies have no zero-point, thermal or spin–orbit terms, and none is a barrier. Against measurements, r²SCAN+rVV10 overbound atoms on metals by a mean 12% of their bonds (28% for halogens), where RPBE erred by 5%, and its shifts of levels were off by 38%. Both missed our marks. No binding energy was checked on a semiconductor. A rebuilt layer's shift of levels depends on the structure that its search ended in, which all the methods share. In 76 such layers a second search moved it by a mean 22% (0.24 eV) in r²SCAN+rVV10, and by up to 2 eV, with a change of sign. It moved 78 plain overlayers' shifts by a mean 4%, and seven of those by 0.05 to 0.5 eV."}], "members": [{"member": "1.6 per nm², or 1/4 for each (1×1) cell of the unreconstructed face", "r²SCAN+rVV10": -0.07, "RPBE": -0.04, "rev-vdW-DF2": -0.04, "HSE06": -0.05}, {"member": "3.3 per nm², or 1/2 for each (1×1) cell of the unreconstructed face", "r²SCAN+rVV10": -0.14, "RPBE": -0.08, "rev-vdW-DF2": -0.08, "HSE06": -0.12}, {"member": "4.9 per nm², or 3/4 for each (1×1) cell of the unreconstructed face", "r²SCAN+rVV10": -0.23, "RPBE": -0.13, "rev-vdW-DF2": -0.13, "HSE06": -0.19}, {"member": "6.5 per nm², or 1 for each (1×1) cell of the unreconstructed face", "r²SCAN+rVV10": -0.32, "RPBE": -0.19, "rev-vdW-DF2": -0.19, "HSE06": -0.27}, {"member": "8.2 per nm², or 5/4 for each (1×1) cell of the unreconstructed face", "r²SCAN+rVV10": -0.31, "RPBE": -0.19, "rev-vdW-DF2": -0.19, "HSE06": -0.26}, {"member": "9.8 per nm², or 3/2 for each (1×1) cell of the unreconstructed face", "r²SCAN+rVV10": -0.31, "RPBE": -0.18, "rev-vdW-DF2": -0.18, "HSE06": -0.25}, {"member": "13.1 per nm², or 2 for each (1×1) cell of the unreconstructed face", "r²SCAN+rVV10": -0.31, "RPBE": -0.18, "rev-vdW-DF2": -0.19, "HSE06": -0.24}], "agreement": {"margin": 0.03, "all methods": {"on_each_member's_sign": {"agree": 7, "disagree": 0}, "on_each_pair's_order": {"agree": 15, "disagree": 0, "too_close_to_tell": 6}}, "RPBE against r²SCAN+rVV10": {"on_each_member's_sign": {"agree": 7, "disagree": 0}, "on_each_pair's_order": {"agree": 15, "disagree": 0, "too_close_to_tell": 6}, "mean_difference": 0.1, "mean_absolute_difference_as_percent_of_the_mean_size": 41.4, "mean_absolute_difference_in_changes_between_members_as_percent_of_their_mean_size": 40.2}, "rev-vdW-DF2 against r²SCAN+rVV10": {"on_each_member's_sign": {"agree": 7, "disagree": 0}, "on_each_pair's_order": {"agree": 15, "disagree": 0, "too_close_to_tell": 6}, "mean_difference": 0.0986, "mean_absolute_difference_as_percent_of_the_mean_size": 40.8, "mean_absolute_difference_in_changes_between_members_as_percent_of_their_mean_size": 39.3}, "HSE06 against r²SCAN+rVV10": {"on_each_member's_sign": {"agree": 7, "disagree": 0}, "on_each_pair's_order": {"agree": 15, "disagree": 0, "too_close_to_tell": 6}, "mean_difference": 0.0443, "mean_absolute_difference_as_percent_of_the_mean_size": 18.3, "mean_absolute_difference_in_changes_between_members_as_percent_of_their_mean_size": 20.5}}}, {"quantity": "the energy to take off SiH(g), in eV", "methods_and_checks": ["r²SCAN+rVV10. Each value is one local removal from the lowest structure that a search found, with ligands from within 5 Å. What stays behind was only relaxed, so a value is an upper bound, and can jump by several eV between members with the atom that was within reach and how well its hole heals. All the methods share those structures, so their agreement doesn't make such a jump a trend in etching. None has been checked against a measurement. RPBE, rev-vdW-DF2 and HSE06 are single points on the r²SCAN+rVV10 structures and lattice, and of those only rev-vdW-DF2 has dispersion. The cell keeps the untreated lattice, so a modified layer can be strained. Energies have no zero-point, thermal or spin–orbit terms, and none is a barrier."], "members": [{"member": "1.6 per nm², or 1/4 for each (1×1) cell of the unreconstructed face", "note": "Bonds cut: 2 Ge–Si, 1 Si–Si and 1 Ge–H. It had none of its 1 ligand, and took 1 from other atoms.", "r²SCAN+rVV10": 5.8, "RPBE": 4.84, "rev-vdW-DF2": 5.2, "HSE06": 5.65}, {"member": "3.3 per nm², or 1/2 for each (1×1) cell of the unreconstructed face", "note": "Bonds cut: 1 Si–Si, 2 Ge–Si and 1 Ge–H. It had none of its 1 ligand, and took 1 from other atoms.", "r²SCAN+rVV10": 5.86, "RPBE": 4.78, "rev-vdW-DF2": 5.24, "HSE06": 5.68}, {"member": "4.9 per nm², or 3/4 for each (1×1) cell of the unreconstructed face", "note": "Bonds cut: 2 Ge–Si, 1 Si–Si and 1 Ge–H. It had none of its 1 ligand, and took 1 from other atoms.", "r²SCAN+rVV10": 5.87, "RPBE": 4.87, "rev-vdW-DF2": 5.29, "HSE06": 5.72}, {"member": "6.5 per nm², or 1 for each (1×1) cell of the unreconstructed face", "note": "Bonds cut: 2 Ge–Si, 1 Si–Si, 1 Si–H and 1 Ge–H. It had 1 of its 1 ligand, but by the net change it left 1 of those behind, and took 1 from other atoms.", "r²SCAN+rVV10": 6.18, "RPBE": 5.18, "rev-vdW-DF2": 5.57, "HSE06": 5.97}], "agreement": {"margin": 0.03, "all methods": {"on_each_member's_sign": {"agree": 4, "disagree": 0}, "on_each_pair's_order": {"agree": 3, "disagree": 1, "too_close_to_tell": 2}}, "RPBE against r²SCAN+rVV10": {"on_each_member's_sign": {"agree": 4, "disagree": 0}, "on_each_pair's_order": {"agree": 3, "disagree": 1, "too_close_to_tell": 2}, "mean_difference": -1.01, "mean_absolute_difference_as_percent_of_the_mean_size": 17.0, "mean_absolute_difference_in_changes_between_members_as_percent_of_their_mean_size": 31.3}, "rev-vdW-DF2 against r²SCAN+rVV10": {"on_each_member's_sign": {"agree": 4, "disagree": 0}, "on_each_pair's_order": {"agree": 5, "disagree": 0, "too_close_to_tell": 1}, "mean_difference": -0.602, "mean_absolute_difference_as_percent_of_the_mean_size": 10.2, "mean_absolute_difference_in_changes_between_members_as_percent_of_their_mean_size": 11.3}, "HSE06 against r²SCAN+rVV10": {"on_each_member's_sign": {"agree": 4, "disagree": 0}, "on_each_pair's_order": {"agree": 4, "disagree": 0, "too_close_to_tell": 2}, "mean_difference": -0.173, "mean_absolute_difference_as_percent_of_the_mean_size": 2.9, "mean_absolute_difference_in_changes_between_members_as_percent_of_their_mean_size": 18.3}}}, {"quantity": "the energy to take off GeH(g), in eV", "methods_and_checks": ["r²SCAN+rVV10. Each value is one local removal from the lowest structure that a search found, with ligands from within 5 Å. What stays behind was only relaxed, so a value is an upper bound, and can jump by several eV between members with the atom that was within reach and how well its hole heals. All the methods share those structures, so their agreement doesn't make such a jump a trend in etching. None has been checked against a measurement. RPBE, rev-vdW-DF2 and HSE06 are single points on the r²SCAN+rVV10 structures and lattice, and of those only rev-vdW-DF2 has dispersion. The cell keeps the untreated lattice, so a modified layer can be strained. Energies have no zero-point, thermal or spin–orbit terms, and none is a barrier."], "members": [{"member": "1.6 per nm², or 1/4 for each (1×1) cell of the unreconstructed face", "note": "Bonds cut: 1 Ge–Ge and 2 Ge–Si. It had 1 of its 1 ligand already. Its own record lists a doubt.", "r²SCAN+rVV10": 5.82, "RPBE": 4.74, "rev-vdW-DF2": 5.17, "HSE06": 5.73}, {"member": "3.3 per nm², or 1/2 for each (1×1) cell of the unreconstructed face", "note": "Bonds cut: 2 Ge–Si and 1 Ge–Ge. It had 1 of its 1 ligand already.", "r²SCAN+rVV10": 5.92, "RPBE": 4.84, "rev-vdW-DF2": 5.37, "HSE06": 5.82}, {"member": "4.9 per nm², or 3/4 for each (1×1) cell of the unreconstructed face", "note": "Bonds cut: 1 Ge–Ge and 2 Ge–Si. It had 1 of its 1 ligand already. With the rest in its lowest known form it would be 5.40 eV in r²SCAN+rVV10.", "r²SCAN+rVV10": 5.96, "RPBE": 4.87, "rev-vdW-DF2": 5.39, "HSE06": 5.86}, {"member": "6.5 per nm², or 1 for each (1×1) cell of the unreconstructed face", "note": "Bonds cut: 2 Ge–Ge and 1 Ge–Si. It had 1 of its 1 ligand already. With the rest in its lowest known form it would be 5.74 eV in r²SCAN+rVV10.", "r²SCAN+rVV10": 5.93, "RPBE": 4.77, "rev-vdW-DF2": 5.34, "HSE06": 5.79}], "agreement": {"margin": 0.03, "all methods": {"on_each_member's_sign": {"agree": 4, "disagree": 0}, "on_each_pair's_order": {"agree": 2, "disagree": 0, "too_close_to_tell": 4}}, "RPBE against r²SCAN+rVV10": {"on_each_member's_sign": {"agree": 4, "disagree": 0}, "on_each_pair's_order": {"agree": 2, "disagree": 0, "too_close_to_tell": 4}, "mean_difference": -1.1, "mean_absolute_difference_as_percent_of_the_mean_size": 18.7, "mean_absolute_difference_in_changes_between_members_as_percent_of_their_mean_size": 58.1}, "rev-vdW-DF2 against r²SCAN+rVV10": {"on_each_member's_sign": {"agree": 4, "disagree": 0}, "on_each_pair's_order": {"agree": 3, "disagree": 0, "too_close_to_tell": 3}, "mean_difference": -0.59, "mean_absolute_difference_as_percent_of_the_mean_size": 10.0, "mean_absolute_difference_in_changes_between_members_as_percent_of_their_mean_size": 74.4}, "HSE06 against r²SCAN+rVV10": {"on_each_member's_sign": {"agree": 4, "disagree": 0}, "on_each_pair's_order": {"agree": 4, "disagree": 0, "too_close_to_tell": 2}, "mean_difference": -0.107, "mean_absolute_difference_as_percent_of_the_mean_size": 1.8, "mean_absolute_difference_in_changes_between_members_as_percent_of_their_mean_size": 34.9}}}, {"quantity": "the energy to take off SiH₄(g), in eV", "methods_and_checks": ["r²SCAN+rVV10. Each value is one local removal from the lowest structure that a search found, with ligands from within 5 Å. What stays behind was only relaxed, so a value is an upper bound, and can jump by several eV between members with the atom that was within reach and how well its hole heals. All the methods share those structures, so their agreement doesn't make such a jump a trend in etching. None has been checked against a measurement. RPBE, rev-vdW-DF2 and HSE06 are single points on the r²SCAN+rVV10 structures and lattice, and of those only rev-vdW-DF2 has dispersion. The cell keeps the untreated lattice, so a modified layer can be strained. Energies have no zero-point, thermal or spin–orbit terms, and none is a barrier."], "members": [{"member": "3.3 per nm², or 1/2 for each (1×1) cell of the unreconstructed face", "note": "Bonds cut: 2 Si–Si, 1 Ge–Si, 2 Ge–H and 1 Si–H. It had 1 of its 4 ligands, and took 3 from other atoms. With the rest in its lowest known form it would be 4.39 eV in r²SCAN+rVV10.", "r²SCAN+rVV10": 4.74, "RPBE": 3.31, "rev-vdW-DF2": 3.82, "HSE06": 4.59}, {"member": "4.9 per nm², or 3/4 for each (1×1) cell of the unreconstructed face", "note": "Bonds cut: 1 Si–Si, 2 Ge–Si and 3 Ge–H. It had 1 of its 4 ligands, and took 3 from other atoms.", "r²SCAN+rVV10": 4.32, "RPBE": 2.87, "rev-vdW-DF2": 3.37, "HSE06": 4.13}, {"member": "6.5 per nm², or 1 for each (1×1) cell of the unreconstructed face", "note": "Bonds cut: 3 Ge–Si and 3 Ge–H. It had 1 of its 4 ligands, and took 3 from other atoms.", "r²SCAN+rVV10": 4.23, "RPBE": 2.73, "rev-vdW-DF2": 3.24, "HSE06": 4.03}, {"member": "8.2 per nm², or 5/4 for each (1×1) cell of the unreconstructed face", "note": "Bonds cut: 2 Si–Si and 2 Ge–H. It had 2 of its 4 ligands, and took 2 from other atoms.", "r²SCAN+rVV10": 4.0, "RPBE": 2.76, "rev-vdW-DF2": 3.3, "HSE06": 3.88}, {"member": "9.8 per nm², or 3/2 for each (1×1) cell of the unreconstructed face", "note": "Bonds cut: 2 Ge–Si and 2 Ge–H. It had 2 of its 4 ligands, and took 2 from other atoms. With the rest in its lowest known form it would be 2.24 eV in r²SCAN+rVV10.", "r²SCAN+rVV10": 3.38, "RPBE": 2.04, "rev-vdW-DF2": 2.65, "HSE06": 3.18}, {"member": "13.1 per nm², or 2 for each (1×1) cell of the unreconstructed face", "note": "Bonds cut: 1 Ge–Si and 1 Si–H. It had 3 of its 4 ligands, and took 1 from other atoms.", "r²SCAN+rVV10": 0.31, "RPBE": -0.24, "rev-vdW-DF2": 0.26, "HSE06": 0.05}], "agreement": {"margin": 0.03, "all methods": {"on_each_member's_sign": {"agree": 5, "disagree": 1}, "on_each_pair's_order": {"agree": 14, "disagree": 1}}, "RPBE against r²SCAN+rVV10": {"on_each_member's_sign": {"agree": 5, "disagree": 1}, "on_each_pair's_order": {"agree": 14, "disagree": 0, "too_close_to_tell": 1}, "mean_difference": -1.25, "mean_absolute_difference_as_percent_of_the_mean_size": 35.8, "mean_absolute_difference_in_changes_between_members_as_percent_of_their_mean_size": 21.7}, "rev-vdW-DF2 against r²SCAN+rVV10": {"on_each_member's_sign": {"agree": 6, "disagree": 0}, "on_each_pair's_order": {"agree": 14, "disagree": 1}, "mean_difference": -0.723, "mean_absolute_difference_as_percent_of_the_mean_size": 20.7, "mean_absolute_difference_in_changes_between_members_as_percent_of_their_mean_size": 22.4}, "HSE06 against r²SCAN+rVV10": {"on_each_member's_sign": {"agree": 6, "disagree": 0}, "on_each_pair's_order": {"agree": 15, "disagree": 0}, "mean_difference": -0.187, "mean_absolute_difference_as_percent_of_the_mean_size": 5.3, "mean_absolute_difference_in_changes_between_members_as_percent_of_their_mean_size": 3.4}}}, {"quantity": "the energy to take off GeH₄(g), in eV", "methods_and_checks": ["r²SCAN+rVV10. Each value is one local removal from the lowest structure that a search found, with ligands from within 5 Å. What stays behind was only relaxed, so a value is an upper bound, and can jump by several eV between members with the atom that was within reach and how well its hole heals. All the methods share those structures, so their agreement doesn't make such a jump a trend in etching. None has been checked against a measurement. RPBE, rev-vdW-DF2 and HSE06 are single points on the r²SCAN+rVV10 structures and lattice, and of those only rev-vdW-DF2 has dispersion. The cell keeps the untreated lattice, so a modified layer can be strained. Energies have no zero-point, thermal or spin–orbit terms, and none is a barrier."], "members": [{"member": "3.3 per nm², or 1/2 for each (1×1) cell of the unreconstructed face", "note": "Bonds cut: 3 Ge–Ge, 1 Ge–Si, 2 Ge–H and 2 Si–H. It had none of its 4 ligands, and took 4 from other atoms.", "r²SCAN+rVV10": 5.2, "RPBE": 3.7, "rev-vdW-DF2": 4.29, "HSE06": 5.02}, {"member": "4.9 per nm², or 3/4 for each (1×1) cell of the unreconstructed face", "note": "Bonds cut: 3 Ge–Ge, 1 Ge–Si, 2 Ge–H and 2 Si–H. It had none of its 4 ligands, and took 4 from other atoms.", "r²SCAN+rVV10": 5.3, "RPBE": 3.74, "rev-vdW-DF2": 4.35, "HSE06": 5.12}, {"member": "6.5 per nm², or 1 for each (1×1) cell of the unreconstructed face", "note": "Bonds cut: 3 Ge–Si, 1 Ge–Ge, 2 Ge–H and 2 Si–H. It had none of its 4 ligands, and took 4 from other atoms. With the rest in its lowest known form it would be 4.99 eV in r²SCAN+rVV10.", "r²SCAN+rVV10": 5.36, "RPBE": 3.92, "rev-vdW-DF2": 4.47, "HSE06": 5.23}, {"member": "8.2 per nm², or 5/4 for each (1×1) cell of the unreconstructed face", "note": "Bonds cut: 2 Ge–Ge, 1 Ge–Si, 2 Si–H and 1 Ge–H. It had 1 of its 4 ligands, and took 3 from other atoms. Its own record lists a doubt.", "r²SCAN+rVV10": 4.41, "RPBE": 3.35, "rev-vdW-DF2": 3.97, "HSE06": 4.25}, {"member": "9.8 per nm², or 3/2 for each (1×1) cell of the unreconstructed face", "note": "Bonds cut: 3 Ge–Si, 1 Ge–Ge, 2 Ge–H and 2 Si–H. It had none of its 4 ligands, and took 4 from other atoms. With the rest in its lowest known form it would be 2.18 eV in r²SCAN+rVV10.", "r²SCAN+rVV10": 3.59, "RPBE": 2.24, "rev-vdW-DF2": 2.94, "HSE06": 3.33}, {"member": "13.1 per nm², or 2 for each (1×1) cell of the unreconstructed face", "note": "Bonds cut: 1 Ge–Ge, 2 Ge–Si and 3 Si–H. It had 1 of its 4 ligands, and took 3 from other atoms.", "r²SCAN+rVV10": 0.75, "RPBE": 0.15, "rev-vdW-DF2": 0.71, "HSE06": 0.46}], "agreement": {"margin": 0.03, "all methods": {"on_each_member's_sign": {"agree": 6, "disagree": 0}, "on_each_pair's_order": {"agree": 15, "disagree": 0}}, "RPBE against r²SCAN+rVV10": {"on_each_member's_sign": {"agree": 6, "disagree": 0}, "on_each_pair's_order": {"agree": 15, "disagree": 0}, "mean_difference": -1.25, "mean_absolute_difference_as_percent_of_the_mean_size": 30.5, "mean_absolute_difference_in_changes_between_members_as_percent_of_their_mean_size": 21.4}, "rev-vdW-DF2 against r²SCAN+rVV10": {"on_each_member's_sign": {"agree": 6, "disagree": 0}, "on_each_pair's_order": {"agree": 15, "disagree": 0}, "mean_difference": -0.647, "mean_absolute_difference_as_percent_of_the_mean_size": 15.8, "mean_absolute_difference_in_changes_between_members_as_percent_of_their_mean_size": 21.4}, "HSE06 against r²SCAN+rVV10": {"on_each_member's_sign": {"agree": 6, "disagree": 0}, "on_each_pair's_order": {"agree": 15, "disagree": 0}, "mean_difference": -0.2, "mean_absolute_difference_as_percent_of_the_mean_size": 4.9, "mean_absolute_difference_in_changes_between_members_as_percent_of_their_mean_size": 3.8}}}, {"quantity": "the energy to take off SiH₂(g), in eV", "methods_and_checks": ["r²SCAN+rVV10. Each value is one local removal from the lowest structure that a search found, with ligands from within 5 Å. What stays behind was only relaxed, so a value is an upper bound, and can jump by several eV between members with the atom that was within reach and how well its hole heals. All the methods share those structures, so their agreement doesn't make such a jump a trend in etching. None has been checked against a measurement. RPBE, rev-vdW-DF2 and HSE06 are single points on the r²SCAN+rVV10 structures and lattice, and of those only rev-vdW-DF2 has dispersion. The cell keeps the untreated lattice, so a modified layer can be strained. Energies have no zero-point, thermal or spin–orbit terms, and none is a barrier."], "members": [{"member": "8.2 per nm², or 5/4 for each (1×1) cell of the unreconstructed face", "note": "Bonds cut: 2 Si–Si. It had 2 of its 2 ligands already.", "r²SCAN+rVV10": 4.91, "RPBE": 3.81, "rev-vdW-DF2": 4.33, "HSE06": 4.66}, {"member": "9.8 per nm², or 3/2 for each (1×1) cell of the unreconstructed face", "note": "Bonds cut: 2 Ge–Si. It had 2 of its 2 ligands already.", "r²SCAN+rVV10": 4.45, "RPBE": 3.27, "rev-vdW-DF2": 3.82, "HSE06": 4.16}], "agreement": {"margin": 0.03, "all methods": {"on_each_member's_sign": {"agree": 2, "disagree": 0}, "on_each_pair's_order": {"agree": 1, "disagree": 0}}, "RPBE against r²SCAN+rVV10": {"on_each_member's_sign": {"agree": 2, "disagree": 0}, "on_each_pair's_order": {"agree": 1, "disagree": 0}, "mean_difference": -1.14, "mean_absolute_difference_as_percent_of_the_mean_size": 24.4, "mean_absolute_difference_in_changes_between_members_as_percent_of_their_mean_size": 17.4}, "rev-vdW-DF2 against r²SCAN+rVV10": {"on_each_member's_sign": {"agree": 2, "disagree": 0}, "on_each_pair's_order": {"agree": 1, "disagree": 0}, "mean_difference": -0.605, "mean_absolute_difference_as_percent_of_the_mean_size": 12.9, "mean_absolute_difference_in_changes_between_members_as_percent_of_their_mean_size": 10.9}, "HSE06 against r²SCAN+rVV10": {"on_each_member's_sign": {"agree": 2, "disagree": 0}, "on_each_pair's_order": {"agree": 1, "disagree": 0}, "mean_difference": -0.27, "mean_absolute_difference_as_percent_of_the_mean_size": 5.8, "mean_absolute_difference_in_changes_between_members_as_percent_of_their_mean_size": 8.7}}}, {"quantity": "the energy to take off GeH₂(g), in eV", "methods_and_checks": ["r²SCAN+rVV10. Each value is one local removal from the lowest structure that a search found, with ligands from within 5 Å. What stays behind was only relaxed, so a value is an upper bound, and can jump by several eV between members with the atom that was within reach and how well its hole heals. All the methods share those structures, so their agreement doesn't make such a jump a trend in etching. None has been checked against a measurement. RPBE, rev-vdW-DF2 and HSE06 are single points on the r²SCAN+rVV10 structures and lattice, and of those only rev-vdW-DF2 has dispersion. The cell keeps the untreated lattice, so a modified layer can be strained. Energies have no zero-point, thermal or spin–orbit terms, and none is a barrier."], "members": [{"member": "8.2 per nm², or 5/4 for each (1×1) cell of the unreconstructed face", "note": "Bonds cut: 2 Ge–Ge, 1 Ge–Si and 1 Si–H. It had 1 of its 2 ligands, and took 1 from other atoms.", "r²SCAN+rVV10": 4.0, "RPBE": 2.74, "rev-vdW-DF2": 3.36, "HSE06": 3.72}, {"member": "9.8 per nm², or 3/2 for each (1×1) cell of the unreconstructed face", "note": "Bonds cut: 2 Ge–Ge. It had 2 of its 2 ligands already.", "r²SCAN+rVV10": 3.98, "RPBE": 2.73, "rev-vdW-DF2": 3.35, "HSE06": 3.69}, {"member": "13.1 per nm², or 2 for each (1×1) cell of the unreconstructed face", "note": "Bonds cut: 1 Ge–Ge, 2 Ge–Si and 1 Si–H. It had 1 of its 2 ligands, and took 1 from other atoms.", "r²SCAN+rVV10": 2.42, "RPBE": 1.79, "rev-vdW-DF2": 2.15, "HSE06": 2.13}], "agreement": {"margin": 0.03, "all methods": {"on_each_member's_sign": {"agree": 3, "disagree": 0}, "on_each_pair's_order": {"agree": 2, "disagree": 0, "too_close_to_tell": 1}}, "RPBE against r²SCAN+rVV10": {"on_each_member's_sign": {"agree": 3, "disagree": 0}, "on_each_pair's_order": {"agree": 2, "disagree": 0, "too_close_to_tell": 1}, "mean_difference": -1.05, "mean_absolute_difference_as_percent_of_the_mean_size": 30.2, "mean_absolute_difference_in_changes_between_members_as_percent_of_their_mean_size": 39.9}, "rev-vdW-DF2 against r²SCAN+rVV10": {"on_each_member's_sign": {"agree": 3, "disagree": 0}, "on_each_pair's_order": {"agree": 2, "disagree": 0, "too_close_to_tell": 1}, "mean_difference": -0.513, "mean_absolute_difference_as_percent_of_the_mean_size": 14.8, "mean_absolute_difference_in_changes_between_members_as_percent_of_their_mean_size": 23.4}, "HSE06 against r²SCAN+rVV10": {"on_each_member's_sign": {"agree": 3, "disagree": 0}, "on_each_pair's_order": {"agree": 2, "disagree": 0, "too_close_to_tell": 1}, "mean_difference": -0.287, "mean_absolute_difference_as_percent_of_the_mean_size": 8.3, "mean_absolute_difference_in_changes_between_members_as_percent_of_their_mean_size": 0.6}}}]}